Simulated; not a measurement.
{"formula": "CaCl2·2H2O", "space_group": "Pbcn", "property": "one free layer's structure and bands, and the energy to peel it off the crystal", "method": {"name": "r²SCAN+rVV10, with HSE06 for the gap that is marked so", "program": "dft", "known_error": "In our tests its exfoliation energies lay within the wide scatter of measurements for three crystals and 35% under the one measurement for a fourth, the gaps of 11 monolayers were on average a fifth narrower than tunnelling spectra give on a substrate (which itself narrows them), and the ionisation energies of three dichalcogenides were within 0.15 eV of the usual values on a substrate, so that with the narrow gaps their affinities came out 0.4 to 0.6 eV too large, while wide-gap BN's ionisation energy was 1.5 eV too small. Those tests were all without HSE06."}, "notes": ["The layers touch through hydrogen atoms and may be held by hydrogen bonds, which hold none of the crystals in our tests.", "X lies along the layer's a, and Y along its b.", "The layer's values leave out spin–orbit coupling.", "The shortest contact between the crystal's layers is H–Cl.", "The layer was relaxed with about 14 Å of vacuum between its images, keeping its symmetry, and wasn't tested for distortions or unstable vibrations. Its cell is converged to about 0.3% by its stress, with any steps made between relaxations in fixed cells.", "The space group and the ground state are the bulk crystal's, as are the sizes of the errors in the later notes, though their warnings about the method hold for the layer too.", "The remaining notes are on the crystal's structure and ground state.", "A real form can lie above another if it is made at high pressure or temperature. DFT can also misrank two forms, as r²SCAN puts rutile above anatase, and hcp Co above bcc.", "The gap in r²SCAN+rVV10 is typically 20 to 30% too narrow, by our tests."], "caution": "Some of these results are doubtful; see the notes after them.", "values": {"exfoliation_energy_meV_per_Å2": 20.8, "exfoliation_energy_meV_per_atom": 49, "exfoliation_energy_without_relaxing_the_layer_meV_per_Å2": 28.3, "layer_band_gap_eV": 6.48, "layer_gap_is_direct": null, "layer_least_direct_gap_eV": 6.53, "layer_least_direct_gap_at": "Γ", "layer_band_gap_hse06_eV": 7.17, "layer_ionisation_energy_eV": 8.21, "layer_electron_affinity_eV": 1.72, "layer_magnetic_order": "none", "layer_thickness_between_outermost_nuclei_Å": 3.39, "layer_strain_when_freed_percent": {"least": -6.7, "greatest": 9.9}, "layer_spacing_in_the_crystal_Å": 5.91, "shortest_contact_between_layers_Å": 2.22}, "structure": {"free_layer": {"layer_group_in_its_standard_setting": "pman", "cell": {"a": 5.46, "b": 8.053, "gamma": 90.0}, "columns": ["element", "x", "y", "height_Å"], "atoms": [["Ca", 0.0, 0.5, 0.0], ["Ca", 0.5, 0.0, 0.0], ["O", 0.1932, 0.0, -1.624], ["O", 0.3068, 0.5, -1.624], ["O", 0.6932, 0.5, 1.624], ["O", 0.8068, 0.0, 1.624], ["H", 0.0824, 0.0943, -1.696], ["H", 0.0824, 0.9057, -1.696], ["H", 0.4177, 0.4057, -1.696], ["H", 0.4177, 0.5943, -1.696], ["H", 0.5824, 0.4057, 1.696], ["H", 0.5824, 0.5943, 1.696], ["H", 0.9176, 0.0943, 1.696], ["H", 0.9176, 0.9057, 1.696], ["Cl", 0.75, 0.25, -1.297], ["Cl", 0.75, 0.75, -1.297], ["Cl", 0.25, 0.25, 1.297], ["Cl", 0.25, 0.75, 1.297]], "relaxed_in": "r²SCAN+rVV10"}, "bulk_crystal": {"cell": {"a": 5.85, "b": 7.326, "c": 11.83}, "sites": [["Ca", "4c", 0, 0.2389, 0.25], ["O", "8d", 0.2258, 0.2809, 0.611], ["H", "8d", 0.0795, 0.2172, 0.6123], ["H", "8d", 0.2695, 0.1508, 0.0405], ["Cl", "8d", 0.218, 0.0337, 0.8693]], "relaxed_in": "r²SCAN+rVV10", "starting_structure": "a measured one from the Crystallography Open Database"}}, "ground_state": {"method": "r²SCAN+rVV10", "program": "dft", "energy_above_hull_meV_per_atom": 18, "magnetic_order": "none"}, "notes_on_the_results": {"notes": ["The layer changes its shape when it's freed, with atoms moving by up to 1.1 Å.", "The layer's gap comes out indirect, with its valence top at a point 0.9 of the way from Γ to X and its conduction bottom at Γ, but by under 0.1 eV, too little for the method to settle.", "In HSE06, by the DFT code, at the same positions and without spin–orbit coupling, the layer's gap is 7.17 eV, direct or nearly so. The crystal's gap in HSE06 is 6.88 eV.", "The remaining notes are on the crystal's structure and ground state.", "The crystal lies 18 meV per atom above another structure of this formula, one built by analogy with a form of SrO₂H₄Cl₂, in space group C2/c."]}, "run_times": {"this_property": ["r²SCAN+rVV10 single point, 16 runs (36 atoms, 48 k-points): 9 to 42 s each on 16 vCPUs (AMD EPYC), summing to 3.9 min.", "r²SCAN+rVV10 single point, 2 runs (18 atoms, cell with vacuum): 15 s (15 k-points) and 24 s (16 k-points) on 4 vCPUs (AMD EPYC).", "r²SCAN+rVV10 relaxation in a fixed cell, 13 runs: from 14 s (18 atoms, 16 k-points, cell with vacuum, 8 steps) to 37 s (36 atoms, 48 k-points, 8 steps) on 16 vCPUs (AMD EPYC), summing to 4.5 min.", "r²SCAN+rVV10 single point with band energies, 3 runs (18 atoms, 15 k-points, cell with vacuum): from 9 s (bands at 13 k-points) to 13 s (bands at 33 k-points) on 16 vCPUs (AMD EPYC), summing to 32 s.", "HSE06 single point with band energies (18 atoms, 8 k-points, bands at 2 k-points, cell with vacuum): 18 s on 32 vCPUs (AMD EPYC).", "HSE06 single point with band energies (36 atoms, 18 k-points, bands at 1 k-point): 28 s on 16 vCPUs (AMD EPYC).", "Together these used 2.7 vCPU-hours."]}}